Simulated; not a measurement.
{"formula": "ErTi2Ga4", "space_group": "I4/mmm", "property": "Bader charges", "method": {"name": "r²SCAN, with Bader's analysis of the density", "program": "our DFT code", "known_error": "In our tests on ten compounds of lanthanides with 4f in the core, our DFT code's charge on the lanthanide was 0.03 to 0.08 e higher than VASP's, and no other element's differed by more."}, "notes": ["A Bader charge is not an oxidation state: in a salt it's usually smaller, and in an alloy it also counts how the atoms share the space.", "Our own script averages the atoms' charges, and gives any maximum of the density on a bond between two like atoms of a non-metal or metalloid to those atoms.", "Electrons between the atoms, as in an electride, count as an atom's unless the density has a maximum there.", "The remaining notes are on the crystal's structure and ground state.", "Er is calculated as trivalent, with its 4f electrons held in the core, so their moment and levels are left out. Its PAW file is pslibrary's, regenerated with an added f projector that was set by agreement with VASP.", "r²SCAN can give a metal moments that are too large, or that the real one lacks, and can choose the wrong order."], "structure": {"cell": {"a": 6.647, "c": 5.529}, "sites": [["Er", "2a", 0, 0, 0], ["Ti", "4d", 0, 0.5, 0.25], ["Ga", "8h", 0.305, 0.305, 0]], "relaxed_in": "r²SCAN", "starting_structure": "a measured one from the Crystallography Open Database"}, "values": {"mean_charges_e": {"Er": 1.49, "Ti": 1.04, "Ga": -0.89}, "mean_basin_volumes_Å3": {"Er": 16.3, "Ti": 12.3, "Ga": 20.3}}, "ground_state": {"method": "r²SCAN", "program": "our DFT code", "energy_above_hull_meV_per_atom": 7, "magnetic_order_without_4f_moments": "antiferromagnetic"}, "run_times": {"this_property": ["Our DFT code, r²SCAN single point with Bader charges (14 atoms, 360 k-points, spin-polarised): 38 s on 16 vCPUs (AMD EPYC)."]}}